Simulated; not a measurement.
{"formula": "GaAlSb2", "space_group": "I-42d", "property": "point defect", "of": {"defect": "Ga on Al's site"}, "method": {"name": "HSE06 supercell at one k-point, with the atoms held where r²SCAN+rVV10 left them after a search in PBEsol, and corrected for its size", "program": "VASP 6.6.1, with our DFT code for the band gap and the permittivities, and pydefect 0.10.1 for the correction", "known_error": "This sort of defect wasn't checked systematically, but donors' levels deeper than 0.1 eV were 0.3 eV from measured ones on average, and anion vacancies' 0.5 eV."}, "notes": ["Charges from +2 to −2 were calculated, in a supercell of 48 atoms whose images lie 11.5 Å apart. There, at one mean-value k-point, away from Γ, VASP relaxed 15 defect structures with PBEsol, and then, with r²SCAN+rVV10, the best at each charge that the defect held. A relaxation stops, often at its first step in the second functional, once it is predicted to gain under 4 meV more in the first or 8 meV in the second, and that gain is counted. One that runs out of steps may have up to 50 meV left. The size correction (after Kumagai and Oba) uses a static permittivity of 13.4 to 13.5 by axis.", "An electron that might trap itself beside it wasn't sought. Only the nearest neighbours are listed, so longer bonds may be left out.", "The remaining notes are on the crystal's structure and ground state.", "Without spin–orbit coupling, a narrow gap in r²SCAN+rVV10 of a compound of Sb, Te, Hg or Tl can be too wide as well as too narrow.", "With spin–orbit coupling a gap in r²SCAN+rVV10 is usually too narrow, so it needn't be nearer the real one than the gap without."], "structure": {"cell": {"a": 6.141, "c": 12.228}, "sites": [["Ga", "4a", 0, 0, 0], ["Al", "4b", 0, 0, 0.5], ["Sb", "8d", 0.2476, 0.25, 0.125]], "relaxed_in": "r²SCAN+rVV10", "starting_structure": "a calculated one from the Alexandria database"}, "values": {"host_band_gap_eV": 1.42, "stable_charges": [0], "transition_levels": []}, "ground_state": {"method": "r²SCAN+rVV10", "program": "our DFT code", "energy_above_hull_meV_per_atom": 3, "magnetic_order": "none"}, "notes_on_the_results": {"notes": ["VASP then ran HSE06 on one of the defect's structures and on the perfect cell, with the atoms held. Those are the states that were stable in r²SCAN or might become so, and the hybrid hasn't tested any other charge. The valence-band top is the perfect cell's highest level, moved by r²SCAN's step from its k-point to the true top, and the gap of 1.4 eV is HSE06's by our DFT code. These values leave out spin–orbit coupling, which narrows the ground state's gap by 0.21 eV.", "The defect is neutral at every Fermi level, with no level found in the gap. No positive state was found to be stable in the gap. No negative state was found to be stable in the gap.", "Counting from the valence-band top, the study from r²SCAN+rVV10's energies, in the same gap, has no level in the gap.", "At a charge of 0, it has 4 Sb at 2.65 Å, where Al had 4 Sb at 2.66 Å."]}, "run_times": {"this_property": ["Our DFT code, r²SCAN single point, 2 runs (8 atoms): 7 s (36 k-points) and 7 s (200 k-points) on 4 vCPUs (AMD EPYC).", "Our DFT code, r²SCAN single point with band energies, 3 runs (8 atoms): from 7 s (75 k-points, bands at 4 k-points) to 10 s (36 k-points, bands at 49 k-points) on 4 vCPUs (AMD EPYC), summing to 25 s.", "Our DFT code, HSE06 single point with band energies (8 atoms, 75 k-points, bands at 5 k-points): 89 s on 16 vCPUs (AMD EPYC).", "Our DFT code, r²SCAN DFPT Γ-point phonons, permittivity and Born charges with their ground state (8 atoms, 5×5×5 k-mesh, 9×9×9 k-mesh for the density and further k-points of its own for the field's response): 80 s on 16 vCPUs (AMD EPYC).", "pydefect, finite-size charge corrections, 14 runs: 2 to 3 s each on 4 vCPUs, summing to 29 s.", "Its runs, timed or not, include those on the perfect crystal, and the semilocal search for the defect's structures."]}}